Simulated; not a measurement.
{"formula": "CrRu4Al3", "space_group": "P4/mmm", "property": "Bader charges", "method": {"name": "r²SCAN, with Bader's analysis of the density", "program": "our DFT code", "known_error": "In our tests on over 100 crystals, our DFT code's and VASP's mean charges of an element differed by 0.01 e in the median, and by about 0.3 e at most, in perchlorates, where our DFT code's match a calculation with all the electrons."}, "notes": ["Sites are numbered by element in the order of the structure's list, and are given only where an element's atoms differ by 0.05 e or more.", "A Bader charge is not an oxidation state: in a salt it's usually smaller, and in an alloy it also counts how the atoms share the space.", "Our own script averages the atoms' charges, and gives any maximum of the density on a bond between two like atoms of a non-metal or metalloid to those atoms.", "Electrons between the atoms, as in an electride, count as an atom's unless the density has a maximum there.", "The remaining notes are on the crystal's structure and ground state.", "r²SCAN puts the magnetic metals Cr, Fe and Co too low in energy beside many of their compounds, so one that has been made can seem unstable, most of all where that element is among its competing phases.", "r²SCAN can give a metal moments that are too large, or that the real one lacks, and can choose the wrong order."], "caution": "The crystal's structure or ground state is in some doubt; see the notes after the results.", "structure": {"cell": {"a": 2.965, "c": 12.006}, "sites": [["Cr", "1a", 0, 0, 0], ["Ru", "2h", 0.5, 0.5, 0.1232], ["Ru", "2h", 0.5, 0.5, 0.3742], ["Al", "1b", 0, 0, 0.5], ["Al", "2g", 0, 0, 0.2528]], "relaxed_in": "r²SCAN", "starting_structure": "a calculated one from the Alexandria database"}, "values": {"mean_charges_e": {"Cr": 0.88, "Ru": -1.76, "Al": 2.06}, "charges_of_unlike_sites_e": {"Ru1": -1.37, "Ru2": -2.16}, "mean_basin_volumes_Å3": {"Cr": 9.5, "Ru": 20.3, "Al": 5.0}}, "ground_state": {"method": "r²SCAN", "program": "our DFT code", "energy_above_hull_meV_per_atom": 14, "magnetic_order": "antiferromagnetic", "kind_of_order_is_decided_in_this_method": false}, "notes_on_the_results": {"notes": ["The remaining notes are on the crystal's structure and ground state.", "The magnetic order is undecided, since the lowest states are too close to rank with confidence."]}, "run_times": {"this_property": ["Our DFT code, r²SCAN single point with Bader charges (16 atoms, 512 k-points, spin-polarised): 44 s on 16 vCPUs (AMD EPYC)."]}}